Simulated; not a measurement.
{"formula": "C7H7ClO4", "space_group": "P-1", "property": "band gap under pressure", "method": {"name": "r²SCAN+rVV10, from cells of slightly less and more volume with the shape and atoms relaxed, at 0 K", "program": "dft", "known_error": "In our tests of r²SCAN on nine mostly stiff crystals without moments, the gap's dE/d ln V was on average 1.0 eV from the measured one and its dE/dP 7 meV per GPa, though a soft crystal's error per GPa can be many times that."}, "notes": ["Its molecules, chains or layers are only weakly bound to one another, so the modulus, and any slope per GPa, is rough.", "The remaining notes are on the crystal's structure and ground state.", "In a crystal of molecules, the gap in r²SCAN+rVV10 was typically 35 to 45% narrower than by G₀W₀ in our tests."], "structure": {"cell": {"a": 3.636, "b": 8.094, "c": 12.928, "alpha": 81.23, "beta": 87.25, "gamma": 82.6}, "sites": [["C", "2i", -0.0058, 0.2509, 0.256], ["C", "2i", 0.0437, 0.9195, 0.7076], ["C", "2i", 0.0907, 0.6817, 0.8476], ["C", "2i", 0.1328, 0.3539, 0.326], ["C", "2i", 0.159, 0.0202, 0.775], ["C", "2i", 0.2067, 0.7834, 0.9128], ["C", "2i", 0.2385, 0.9525, 0.8774], ["H", "2i", 0.0622, 0.5511, 0.8756], ["H", "2i", 0.1198, 0.1003, 0.4259], ["H", "2i", 0.1874, 0.1511, 0.7462], ["H", "2i", 0.2782, 0.5708, 0.3386], ["H", "2i", 0.2888, 0.7953, 0.4039], ["H", "2i", 0.327, 0.0317, 0.9293], ["H", "2i", 0.4304, 0.3383, 0.5337], ["O", "2i", 0.0333, 0.0102, 0.3917], ["O", "2i", 0.174, 0.5083, 0.2856], ["O", "2i", 0.2097, 0.2946, 0.4183], ["O", "2i", 0.444, 0.6889, 0.3999], ["Cl", "2i", 0.3165, 0.7004, 0.0412]], "relaxed_in": "r²SCAN+rVV10", "starting_structure": "a measured one from the Crystallography Open Database"}, "values": {"gap_slope_with_pressure_meV_per_GPa": -166, "gap_slope_with_log_volume_eV": 2.19, "least_direct_gap_slope_with_log_volume_eV": 1.29, "hydrostatic_bulk_modulus_GPa": 13.2}, "ground_state": {"method": "r²SCAN+rVV10", "program": "dft", "energy_above_hull_meV_per_atom": 173, "band_gap_eV": 2.84, "magnetic_order": "none"}, "notes_on_the_results": {"notes": ["With 2% less and more volume (steps of 0.02 in ln V), and the shape and atoms relaxed, the pressure changes by +0.29 and −0.24 GPa, which is a bulk modulus of 13.2 GPa. Each 1% of volume changes a by 0.51%, b by 0.21% and c by 0.24%, and the angles too.", "The r²SCAN+rVV10 gap changes by −46 meV when squeezed and by +42 meV when stretched, so dE/d ln V is 2.19 eV and dE/dP is −165.8 meV per GPa.", "The least direct gap changes by −27 meV when squeezed and by +25 meV when stretched, so its dE/d ln V is 1.29 eV and its dE/dP is −97.7 meV per GPa.", "The remaining notes are on the crystal's structure and ground state.", "Its volume ends 5% smaller than in the measured structure from which it began. The calculation leaves out thermal and zero-point expansion."]}, "run_times": {"this_property": ["r²SCAN+rVV10 relaxation in a fixed cell, 11 runs (38 atoms, 120 k-points): from 13 s (1 step) to 2.0 min (8 steps) on 16 vCPUs, summing to 12 min.", "r²SCAN+rVV10 single point with band energies, 3 runs (38 atoms, 30 k-points, bands at 63 k-points): 9 to 18 s each on 16 vCPUs (Intel Xeon), summing to 44 s.", "Together these used 3.4 vCPU-hours."]}}